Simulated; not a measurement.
{"formula": "ZrPd", "space_group": "Cmcm", "property": "relaxed structure and ground state", "method": {"name": "r²SCAN", "program": "VASP 6.6.1", "in_general": "The crystal is relaxed with density functional theory in VASP, a plane-wave PAW code, using r²SCAN, a meta-GGA functional, with spin. DFT starts from a learned potential's guess (PET-MAD or PET-OMat) where that lies near the starting structure, and from the starting structure too where the guess goes far. A few collinear magnetic orders are tried wherever a moment survives, and the relaxation keeps the starting symmetry unless such an order lowers it. All this is at 0 K, for perfectly ordered crystals, without zero-point energy, spin–orbit coupling, a Hubbard U or long-range dispersion forces. VASP gives the energies, forces and stresses, and our own optimiser moves the atoms and the cell, with the stress corrected for the finite cutoff."}, "values": {"volume_Å3_per_atom": 19.04, "density_g_per_cm3": 8.62, "formation_energy_eV_per_atom": -0.682, "cohesive_energy_eV_per_atom": 5.57, "band_gap_eV": 0.0, "magnetic_order": "none"}, "structure": {"cell": {"a": 3.374, "b": 10.415, "c": 4.335}, "sites": [["Zr", "4c", 0, 0.1408, 0.25], ["Pd", "4c", 0, 0.4109, 0.25]], "relaxed_in": "r²SCAN", "starting_structure": "a calculated one from the Materials Project", "before_relaxation": {"space_group": "Cmcm", "cell": {"a": 3.377, "b": 10.417, "c": 4.333}, "sites": [["Zr", "4c", 0, 0.1408, 0.25], ["Pd", "4c", 0, 0.4108, 0.25]]}}, "notes_on_the_results": {"notes": ["Relaxed ZrPd: space group Cmcm, 4 atoms in the primitive cell, 19.04 Å³ per atom, 8.62 g/cm³", "Neighbours: Zr has 7 Pd (4 at 2.80, 1 at 2.81 and 2 at 2.93 Å) and 8 Zr (2 at 3.37, 4 at 3.57 and 2 at 3.65 Å). Pd has 7 Zr (4 at 2.80, 1 at 2.81 and 2 at 2.93 Å) and 2 Pd at 2.85 Å.", "Formation energy: −0.682 eV per atom, from ω-Zr (space group P6/mmm, lower in r²SCAN than its usual form) and fcc Pd (space group Fm-3m, ferromagnetic in r²SCAN, unlike the real metal; the moments lower it by about 10 meV per atom).", "Cohesive energy: 5.57 eV per atom, from free atoms. The elements' own are Zr 5.68, Pd 4.09. These all leave out spin–orbit coupling, which usually lowers a free atom's energy more than a bound one's, and so would probably lower the crystal's cohesive energy by up to about 0.05 eV per atom.", "Magnetism: no moments. No lower state came from starting with parallel spins.", "Band gap (r²SCAN): none, so it is a metal. The density of states at the Fermi level, averaged over about 0.1 eV, is 0.53 per eV per atom."]}, "run_times": {"this_calculation": ["VASP, r²SCAN single point, 3 runs (4 atoms, light settings): from 61 s (320 k-points) to 2.2 min (320 k-points, spin-polarised) on 4 vCPUs (AMD EPYC), summing to 4.3 min.", "The learned potential PET-OMat, finite-difference Hessian to precondition DFT's relaxation, 2 runs (4 atoms): 7 to 8 s each on 4 vCPUs (Intel Xeon).", "VASP, r²SCAN relaxation, 2 runs (4 atoms): 2.6 min (270 k-points, 5 steps) and 8.9 min (1,536 k-points, 3 steps) on 16 vCPUs (AMD EPYC).", "VASP, r²SCAN single point with band energies (4 atoms, 576 k-points, bands at 256 k-points): 1.9 min on 16 vCPUs (Intel Xeon).", "Together these used 3.9 vCPU-hours."]}}